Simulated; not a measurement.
{"formula": "La2CoHfO6", "space_group": "P2_1/c", "property": "electric field gradients and quadrupole couplings", "method": {"name": "r²SCAN+U (U = 2.3 eV on Co)", "program": "dft", "known_error": "In our tests on 74 crystals, none a known magnet or with a U, 83 quadrupole couplings lay typically 10% from the measured ones, but small ones can be far off, and in four salts with nearly degenerate d orbitals Fe's Mössbauer splittings were mostly 1.6 to 3 times too large."}, "notes": ["The gradients are for atoms at rest. Vzz is the tensor's principal value of largest size. A coupling is the size of eQVzz/h, for the isotope's tabulated quadrupole moment Q (Stone, IAEA, INDC(NDS)-0833, 2021). A site's number counts its element's sites in the structure's order.", "Spin–orbit coupling is left out, which can move the gradients at and beside Hf. In our tests it moved some heavy elements' by next to nothing, and Bi's in Bi₂Se₃ by over half.", "The gradients are those of the magnetic state, whose order, uneven filling of the orbitals or slight distortion can give a site a gradient or an asymmetry that the structure's symmetry forbids. Where it makes a site's atoms differ, the largest is given. An NQR line leaves out the hyperfine field of that order, which would split it.", "The remaining notes are on the crystal's structure and ground state.", "In our tests on oxides, the gap in r²SCAN with a U missed measured ones by 0.5 eV on average, and was about as often too wide as too narrow.", "r²SCAN+U can choose the wrong magnetic order, or give one to a crystal that really has none."], "caution": "Some of these results are doubtful; see the notes after them.", "values": {"sites": {"La": {"Vzz_1e21_V_per_m2": -12.2, "asymmetry": 0.18, "isotope": "139La", "quadrupole_coupling_size_MHz": 60.7, "highest_NQR_line_MHz": 13.0}, "Co": {"Vzz_1e21_V_per_m2": 9.94, "asymmetry": 0.44, "Vzz_axis": "at 49° to its shortest bond (to O)", "isotope": "59Co", "quadrupole_coupling_size_MHz": 101, "highest_NQR_line_MHz": 21.2}, "Hf": {"Vzz_1e21_V_per_m2": 3.69, "asymmetry": 0.98, "isotope": "177Hf", "quadrupole_coupling_size_MHz": 301, "highest_NQR_line_MHz": 57.8}, "O1": {"Vzz_1e21_V_per_m2": -1.92, "asymmetry": 0.16, "isotope": "17O", "quadrupole_coupling_size_MHz": 1.19, "highest_NQR_line_MHz": 0.355}, "O2": {"Vzz_1e21_V_per_m2": -1.85, "asymmetry": 0.31, "isotope": "17O", "quadrupole_coupling_size_MHz": 1.15, "highest_NQR_line_MHz": 0.337}, "O3": {"Vzz_1e21_V_per_m2": -1.71, "asymmetry": 0.87, "isotope": "17O", "quadrupole_coupling_size_MHz": 1.06, "highest_NQR_line_MHz": 0.286}}}, "structure": {"cell": {"a": 5.658, "b": 5.8, "c": 9.842, "beta": 124.79}, "sites": [["La", "4e", 0.2364, 0.0479, 0.7486], ["Co", "2a", 0, 0, 0], ["Hf", "2d", 0.5, 0, 0.5], ["O", "4e", 0.1566, 0.2007, 0.4506], ["O", "4e", 0.2464, 0.7085, 0.4456], ["O", "4e", 0.3518, 0.0332, 0.2535]], "relaxed_in": "r²SCAN+U (U = 2.3 eV on Co)", "starting_structure": "a calculated one from the Alexandria database"}, "ground_state": {"method": "r²SCAN+U", "program": "dft", "energy_above_hull_meV_per_atom": 2, "magnetic_order": "antiferromagnetic"}, "notes_on_the_results": {"notes": ["By Löwdin's projections, Co's d orbitals hold 7.22 electrons, and dxy + dx²−y² − (dxz + dyz)/2 − dz² is +0.37, with z along the axis of Vzz. These counts move charge from anions to cations, so they compare only between sites with like neighbours, and to about 0.03 electron. A positive imbalance makes Vzz more positive, but uneven p orbitals, which aren't counted, often outweigh it.", "Where the asymmetry is near 1, Vzz's sign and axis say little.", "The remaining notes are on the crystal's structure and ground state.", "The electrons with a U may settle in several states, and this is the lowest that a search found in this cell."]}, "run_times": {"this_property": ["r²SCAN+U single point with electric field gradients (40 atoms, 80 k-points, spin-polarised): 98 s on 16 vCPUs (AMD EPYC).", "r²SCAN+U single point (40 atoms, 80 k-points, spin-polarised): 2.1 min on 16 vCPUs (AMD EPYC).", "Together these used 59 vCPU-minutes."]}}